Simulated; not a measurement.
{"formula": "Mg2ScPN4", "space_group": "Pmn2_1", "property": "band gap", "method": {"name": "HSE06, without phonons or spin–orbit coupling, but for the values that name the coupling", "program": "dft", "known_error": "In our tests on crystals other than halides to which it gave 4 to 6 eV, HSE06 missed 14 measured band gaps by 0.4 eV on average, nearly always too narrow, and 28 edges of absorption by as much, either way."}, "notes": ["HSE06's band edges were sought on its k-mesh, at points where the ground state's bands lie at or near their edges, and where its own levels pointed to a narrower gap. So a place that symmetry doesn't fix is usually taken from those bands, and is only rough.", "Coordinates of k are in the reciprocal axes of the conventional cell."], "structure": {"cell": {"a": 6.576, "b": 5.624, "c": 5.061}, "sites": [["Mg", "4b", 0.2466, 0.1687, 0], ["Sc", "2a", 0, 0.3514, 0.4945], ["P", "2a", 0, 0.6761, 0.0139], ["N", "2a", 0, 0.3913, 0.9169], ["N", "2a", 0, 0.6855, 0.3401], ["N", "4b", 0.2111, 0.8102, 0.9113]], "relaxed_in": "r²SCAN", "starting_structure": "a calculated one from the Alexandria database"}, "values": {"band_gap_eV": 4.03, "gap_type": "indirect, but nearly direct", "valence_top_at": "near k = (0.17, 0.5, 0)", "conduction_bottom_at": "zone-boundary point k = (0, 0.5, 0)", "least_direct_gap_eV": 4.06, "least_direct_gap_at": "zone-boundary point k = (0, 0.5, 0)", "band_gap_with_spin_orbit_eV": 4.03}, "ground_state": {"method": "r²SCAN", "program": "dft", "energy_above_hull_meV_per_atom": 92, "band_gap_eV": 3.15, "magnetic_order": "none"}, "notes_on_the_results": {"notes": ["At their nearest, the two edges' k-points lie 0.16 Å⁻¹ apart.", "Spin–orbit coupling doesn't change the gap in r²SCAN on this structure, and so is taken not to change HSE06's."]}, "run_times": {"this_property": ["HSE06 single point with band energies (16 atoms, 36 k-points, bands at 8 k-points): 19 s on 16 vCPUs (AMD EPYC).", "r²SCAN+SOC single point with band energies (16 atoms, 48 k-points, with a search for the band edges over many further k-points): 36 s on 16 vCPUs (AMD EPYC).", "Together these used 15 vCPU-minutes.", "Of these, the runs added for a study of the band edges with spin–orbit coupling (methods run: r²SCAN+SOC) used 9.6 vCPU-minutes.", "A calculation may also rest on runs that weren't added for it."]}}